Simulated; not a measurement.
{"formula": "GdCdTiSbO7", "space_group": "Imma", "property": "magnetic ordering temperature, exchange couplings and magnons", "method": {"name": "r²SCAN fit to collinear orders' energies, with a classical Monte Carlo", "program": "The DFT code and UppASD 6.0.2", "known_error": "Our tests had too few crystals with such spins to give its error."}, "notes": ["These values belong to the calculated collinear order, which may well not be the real one, and another order would have others.", "The couplings are from the energies of collinear orders, with the relaxed crystal held. 14 runs were made, in cells of up to 44 atoms. The k-meshes have 24 to 45 points.", "The model leaves out anisotropy, which can hold a collinear order against a small gain.", "The Curie–Weiss temperature is much rougher than an ordering temperature, and can have the wrong sign where couplings compete.", "A coupling's neighbours are the number of such pairs that an atom of its first site has, on average.", "With the same couplings, quantum spins S would have mean-field and Curie–Weiss temperatures (S + 1)/S times as large as these classical ones.", "The model leaves out the spins' dipolar energy, which matters where they order at a few kelvin.", "The values leave out spin–orbit coupling.", "The remaining notes are on the crystal's structure and ground state.", "In a wide-gap oxide of Ti, V, Nb, Ta, Mo or W, the gap in r²SCAN is typically 0 to 15% below the measured edge of absorption, by our tests.", "r²SCAN can choose the wrong magnetic order, or give one to a crystal that really has none."], "caution": "Some of these results are doubtful; see the notes after them.", "structure": {"cell": {"a": 7.156, "b": 7.381, "c": 10.197}, "sites": [["Gd", "4a", 0, 0, 0], ["Cd", "4c", 0.25, 0.25, 0.25], ["Ti", "4d", 0.25, 0.25, 0.75], ["Sb", "4b", 0, 0, 0.5], ["O", "4e", 0, 0.25, 0.1266], ["O", "4e", 0, 0.25, 0.4222], ["O", "4e", 0, 0.25, 0.8234], ["O", "16j", 0.203, 0.0567, 0.6223]], "relaxed_in": "r²SCAN", "starting_structure": "a calculated one from the Materials Project"}, "values": {"neel_temperature_K": null, "mean_field_temperature_K": null, "curie_weiss_temperature_K": -5.0, "model_keeps_the_order": false, "magnon_bandwidth_meV": null, "mean_spins_with_what_they_induce_μB": {"Gd": 7.0}, "chief_couplings": [{"pair": "Gd–Gd", "distance_Å": 3.69, "neighbours": 2, "spins": "opposed", "J_meV": -0.62}, {"pair": "Gd–Gd", "distance_Å": 6.23, "neighbours": 4, "spins": "opposed", "J_meV": 0.0}, {"pair": "Gd–Gd", "distance_Å": 7.24, "neighbours": 4, "spins": "parallel", "J_meV": -0.01}]}, "ground_state": {"method": "r²SCAN", "program": "dft", "energy_above_hull_meV_per_atom": 0, "magnetic_order": "antiferromagnetic"}, "notes_on_the_results": {"notes": ["They are fitted to E = −Σ J e·e over pairs of unit vectors, so a positive J favours parallel spins. There are 6 couplings, out to 7.4 Å, which take in those of longer bonds. Of the couplings, 3 are too small to tell from none, and taken as none. The fit misses the energies by 0.00 meV per spin, where those energies span 1.3 meV per spin.", "All of one atom's couplings add up to: Gd +1.20 meV. In such a sum each counts as positive where it favours this order. In the model, parallel spins lie 1.3 meV per spin above this order, with the structure held.", "Cooled in UppASD, the model ends in another collinear order, 0.04 meV per spin below this order. That gain is 6.8% of the cooled state's energy. In that state the Gd–Gd pairs at 6.23 Å that are opposed in this order have a mean cosine of +1.00, and the Gd–Gd pairs at 7.24 Å that are parallel in this order have a mean cosine of −1.00.", "In a classical Monte Carlo (UppASD) the cooled state orders at 1.3 K, against 5.0 K in mean field. Since that state isn't the collinear order that was calculated, neither of its temperatures is given as a value."]}, "run_times": {"this_property": ["r²SCAN single point, 13 runs (spin-polarised): from 5 s (22 atoms, 45 k-points) to 35 s (44 atoms, 24 k-points) on 16 vCPUs, summing to 4.8 min.", "r²SCAN single point (22 atoms, 45 k-points, spin-polarised): 39 s on 4 vCPUs (Intel Xeon).", "UppASD, classical Heisenberg Monte Carlo temperature scan with the model's ground state (2 spins and 10 couplings per cell, supercells of some thousands of spins): 26 s on 16 vCPUs (AMD EPYC).", "Together these used 86 vCPU-minutes."]}}